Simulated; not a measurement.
{"formula": "Ba2InO3Br", "space_group": "P4/nmm", "property": "infrared spectrum", "method": {"name": "r²SCAN, from the harmonic vibrations at Γ and the Born charges", "program": "dft", "known_error": "In our tests of r²SCAN on 200 measured infrared and Raman lines of 41 crystals, half of the frequencies were within 1.6% and nine in ten within 7%, soft ones worst, but no intensity was compared with a measurement."}, "notes": ["By symmetry, the optical modes are 6A1g + B1g + 7Eg, seen in Raman spectra alone; 5A2u + 6Eu, seen in infrared spectra alone; and B2u, seen in neither.", "Only a few kinds of bond are examined in naming a mode's motion, so it may also stretch others.", "The lines are at their harmonic, transverse frequencies. Stability away from Γ wasn't calculated. Intensities are areas, averaged over directions and for a mole of the formula as it's written. A relative one has the largest as 100, and is null where symmetry forbids the line. Brackets give the direction of the field that is absorbed. Only the main shares of the kinetic energy are given.", "The remaining notes are on the crystal's structure and ground state.", "The gap in r²SCAN is typically 20 to 30% too narrow, by our tests."], "values": {"infrared_active_lines": 11, "strongest_line_cm-1": 247, "its_intensity_km_per_mol": 1155, "total_intensity_km_per_mol": 3822, "highest_polar_longitudinal_frequency_cm-1": 619, "lines": [{"frequency_cm-1": 38, "symmetry": "Eg", "relative_intensity": null, "raman_active": true, "kinetic_energy": "Ba 54%, In 23%, Br 16%"}, {"frequency_cm-1": 57, "symmetry": "Eu (⊥ c)", "relative_intensity": 10, "raman_active": false, "kinetic_energy": "Ba 79%, Br 19%"}, {"frequency_cm-1": 64, "symmetry": "Eg", "relative_intensity": null, "raman_active": true, "kinetic_energy": "Ba 85%"}, {"frequency_cm-1": 68, "symmetry": "A1g", "relative_intensity": null, "raman_active": true, "kinetic_energy": "Ba 51%, Br 32%"}, {"frequency_cm-1": 71, "symmetry": "A2u (∥ c)", "relative_intensity": 6, "raman_active": false, "kinetic_energy": "Br 70%, Ba 24%"}, {"frequency_cm-1": 95, "symmetry": "Eu (⊥ c)", "relative_intensity": 22, "raman_active": false, "kinetic_energy": "O 41%, In 25%, Br 25%"}, {"frequency_cm-1": 105, "symmetry": "Eg", "relative_intensity": null, "raman_active": true, "kinetic_energy": "In 38%, Br 32%, O 25%"}, {"frequency_cm-1": 117, "symmetry": "A1g", "relative_intensity": null, "raman_active": true, "kinetic_energy": "Br 52%, In 37%"}, {"frequency_cm-1": 126, "symmetry": "Eu (⊥ c)", "relative_intensity": 26, "raman_active": false, "kinetic_energy": "Ba 45%, Br 40%, O 15%"}, {"frequency_cm-1": 130, "symmetry": "A2u (∥ c)", "relative_intensity": 5, "raman_active": false, "kinetic_energy": "Ba 75%"}, {"frequency_cm-1": 133, "symmetry": "A1g", "relative_intensity": null, "raman_active": true, "kinetic_energy": "Ba 63%, In 26%"}, {"frequency_cm-1": 134, "symmetry": "Eg", "relative_intensity": null, "raman_active": true, "kinetic_energy": "Ba 45%, Br 44%"}, {"frequency_cm-1": 153, "symmetry": "A1g", "relative_intensity": null, "raman_active": true, "kinetic_energy": "Ba 78%"}, {"frequency_cm-1": 153, "symmetry": "Eu (⊥ c)", "relative_intensity": 6, "raman_active": false, "kinetic_energy": "O 49%, In 36%"}, {"frequency_cm-1": 156, "symmetry": "A2u (∥ c)", "relative_intensity": 2, "raman_active": false, "kinetic_energy": "In 45%, Ba 44%"}, {"frequency_cm-1": 175, "symmetry": "Eg", "relative_intensity": null, "raman_active": true, "kinetic_energy": "O 72%, In 18%"}, {"frequency_cm-1": 210, "symmetry": "B1g", "relative_intensity": null, "raman_active": true, "kinetic_energy": "O 100%"}, {"frequency_cm-1": 211, "symmetry": "B2u", "relative_intensity": null, "raman_active": false, "kinetic_energy": "O 100%"}, {"frequency_cm-1": 247, "symmetry": "Eg", "relative_intensity": null, "raman_active": true, "kinetic_energy": "O 89%"}, {"frequency_cm-1": 247, "symmetry": "Eu (⊥ c)", "relative_intensity": 100, "raman_active": false, "kinetic_energy": "O 88%"}, {"frequency_cm-1": 325, "symmetry": "A2u (∥ c)", "relative_intensity": 51, "raman_active": false, "kinetic_energy": "O 86%"}, {"frequency_cm-1": 390, "symmetry": "A1g", "relative_intensity": null, "raman_active": true, "kinetic_energy": "O 92%"}, {"frequency_cm-1": 512, "symmetry": "Eu (⊥ c)", "relative_intensity": 66, "raman_active": false, "kinetic_energy": "O 95%", "motion": "stretches In–O"}, {"frequency_cm-1": 512, "symmetry": "Eg", "relative_intensity": null, "raman_active": true, "kinetic_energy": "O 95%", "motion": "stretches In–O"}, {"frequency_cm-1": 554, "symmetry": "A1g", "relative_intensity": null, "raman_active": true, "kinetic_energy": "O 93%", "motion": "stretches In–O"}, {"frequency_cm-1": 577, "symmetry": "A2u (∥ c)", "relative_intensity": 37, "raman_active": false, "kinetic_energy": "O 95%", "motion": "stretches In–O"}]}, "structure": {"origin_choice": 2, "cell": {"a": 4.26, "c": 15.612}, "sites": [["Ba", "2c", 0.25, 0.25, 0.0912], ["Ba", "2c", 0.25, 0.25, 0.3374], ["In", "2c", 0.25, 0.25, 0.7947], ["O", "2c", 0.25, 0.25, 0.9284], ["O", "4f", 0.75, 0.25, 0.2277], ["Br", "2c", 0.25, 0.25, 0.5779]], "relaxed_in": "r²SCAN", "starting_structure": "a calculated one from the Materials Project"}, "ground_state": {"method": "r²SCAN", "program": "dft", "energy_above_hull_meV_per_atom": 0, "magnetic_order": "none"}, "notes_on_the_results": {"notes": ["The Born charges, as means over directions and each element's atoms, are 2.61 for Ba, 3.24 for In, −2.38 for O and −1.33 for Br. A line's dipole needn't follow from the mean Born charges, since their principal values run from −2.98 to −1.94 for O."]}, "run_times": {"this_property": ["r²SCAN DFPT Γ-point phonons, permittivity and Born charges with their ground state (14 atoms, 50 k-points, further k-points of its own for the field's response): 28 s on 16 vCPUs (AMD EPYC)."]}}